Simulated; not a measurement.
{"material": "ZrSi₂ on Ga₂AsSb(110)", "family": "semiconductors under one contact", "design": {"semiconductor": "Ga2AsSb", "face": "(110)", "contact": "ZrSi2"}, "name": "ZrSi₂ on Ga₂AsSb(110)", "semiconductor": "Ga2AsSb", "semiconductor_face": "(110)", "contact": "ZrSi2", "contact_structure": "C49", "contact_space_group": "Cmcm", "spin": "none, so any magnetic order is left out", "terminating_element": null, "segregated_element": null, "method": "Periodic cells of alternating semiconductor and contact, each with two interfaces and its own orientation of the contact, which takes the strain. The learned potential PET-MAD chose each cell's endings and arrangement. Our DFT code then relaxed all but the semiconductor's middle in r²SCAN (PAW, 480 eV). A barrier joins r²SCAN's Fermi level to the bulk's HSE06 band edges through the electrostatic potential in that middle, with spin–orbit coupling in the valence edge. It and the interface energy are means of the cell's two interfaces. The interface energy is against the bulk semiconductor and the strained contact, whose strain energy is the learned potential's, at the chemical potentials given, which are in the middle of any range that is left free, and against the pure element for any added atoms. That with no reservoir has each cell at the potentials that favour it least, of those that the two crystals allow with the difference between the two mixed elements held as given. A relaxation has settled once its forces are under 0.12 eV/Å and the next step promises under 0.03 eV, or once they are under 0.35 eV/Å and two steps have gained under 0.03 eV.", "check_against_measurements": {"summary": "The calculated electron barriers were compared with 84 published values, for cleanly laid metals and a few silicides on 16 semiconductors, and their difference between two semiconductors under one contact was 0.42 eV off (root mean square), or 0.38 eV without two partly finished cases. Diamond, SiC, GaN and ZnO were then set aside, as their barriers had been 0.6 to 1.2 eV off in separate checks of changing the contact, and on the other eleven it was 0.30 eV off, against 0.58 eV for predicting none, with barriers that were 0.16 eV too low on average, and nearly 0.4 eV on ZnS, ZnTe and CdTe. The difference between two contacts on one III–V crystal was worse than predicting none, and so was that between two nitrides or other such compounds on Si or Ge. On Ge, counting a later comparison, six of the seven contacts that were calculated under 0.35 eV measure 0.49 to 0.60. The ordered alloys, InAs, GaSb, AlSb, AlP, BP, BAs, BeTe, CdSe, the polar faces of CdS, compound contacts on any of these but Si and Ge, hole barriers, interface energies and the effect of changing the face are unchecked.", "properties": {"electron barrier": {"bar": "missed, with an error in a change of 0.42 eV, against a bar of 0.40 and 1.50 for predicting no change, once two partly finished cases are counted", "least_change_taken_as_resolved": "0.45 eV"}}, "failed": {"a barrier's change between two contacts on one III–V crystal": "an error in a change of 0.22 eV, against a bar of 0.40 and 0.17 for predicting no change", "a barrier's change between two nitrides or other such compounds on Si or Ge": "an error in a change of 0.36 eV, against a bar of 0.40 and 0.26 for predicting no change"}}, "notes": ["with one cell, the barrier is that of the arrangement found, and another search could give a different one", "arsenic's chemical potential is against its layers as r²SCAN relaxed them, which lie much further apart than in grey arsenic", "every interface is clean and at 0 K; the search lets the outer 3 to 4 Å of each crystal mix, which for a reactive metal can take up most or all of the contact, as that may be only 11 Å thick", "the search is short and can miss the lowest arrangement, and the barriers have no image lowering or band bending", "the k-mesh is shifted to leave out the zone's centre, so states at a band's very edge aren't sampled; a negative barrier means that the Fermi level lies in the band, and its size is rough", "VASP supplied the band edges' small steps from the k-mesh to the true extrema, and the spin–orbit shift", "the two mixed elements' chemical potentials differ as the energies of formation of GaAs and GaSb do, or as nearly as the contact allows", "Ga₂AsSb is an ordered crystal, which stands for the alloy with equal parts", "a parent compound's calculated gap is 0.2 to 0.4 eV too narrow, so this crystal's is probably narrower than the real alloy's"], "caution": "Some of these results are doubtful; see the notes after them.", "electron_barrier_eV": -0.07, "hole_barrier_eV": 0.48, "hse06_band_gap_eV": 0.41, "interface_energy_J_per_m2": 0.69, "interface_energy_with_no_reservoir_J_per_m2": 1.22, "values_are": "means over the cells", "cells_without_a_result": 0, "barrier_standard_error_eV": 0.14, "barrier_standard_error_is": "from the difference between a cell's two interfaces", "chemical_potentials_against_the_elements_eV": {"Ga": -0.2, "As": -0.63, "Sb": -0.2, "Zr": -0.99, "Si": -0.5}, "cells": [{"contact_face": "(021)", "contact_strains_percent": [6.8, 0.8], "area_angstrom2": 98.6, "formula": "As27Ga51Sb24Si51Zr32", "electron_barrier_eV": -0.07, "hole_barrier_eV": 0.48, "interface_energy_J_per_m2": 0.69, "rough_electron_barriers_at_the_semiconductors_upper_and_lower_faces_from_the_field_in_its_middle_eV": [0.07, -0.21], "k_mesh": [4, 4, 1], "largest_force_eV_per_angstrom": 0.119, "relaxation_settled": true, "thickest_mixed_layer_angstrom": 0.6, "contact_atoms": 83, "contact_atoms_over_3.6_angstrom_from_the_semiconductors": 52, "structure_from_the_learned_potential": {"lattice_angstrom": [[8.351, 5.905, 0.0], [-8.351, 5.905, 0.0], [-4.529, 1.396, 41.173]], "species": ["Si", "Si", "Si", "Si", "Si", "Si", "Si", "Si", "Si", "Si", "Si", "Si", "Zr", "Zr", "Zr", "Zr", "Zr", "Zr", "Si", "Si", "Si", "Ga", "Ga", "Zr", "Zr", "Ga", "As", "As", "As", "Ga", "As", "Sb", "Sb", "Sb", "Ga", "Ga", "Ga", "Ga", "Sb", "As", "As", "As", "Ga", "As", "Ga", "Ga", "Ga", "Ga", "Ga", "Ga", "Ga", "Sb", "Sb", "Sb", "Sb", "As", "Ga", "As", "Ga", "As", "Ga", "As", "Ga", "Ga", "Sb", "Ga", "Sb", "Ga", "Sb", "Ga", "Sb", "As", "Ga", "As", "Ga", "As", "Ga", "As", "Ga", "Ga", "Sb", "Ga", "Sb", "Ga", "Sb", "Ga", "Sb", "As", "Ga", "As", "Ga", "As", "Ga", "As", "Ga", "Ga", "Sb", "Ga", "Sb", "Ga", "Sb", "Ga", "Sb", "As", "As", "As", "As", "Ga", "Ga", "Ga", "Ga", "Ga", "Ga", "Sb", "Ga", "Ga", "Sb", "Sb", "Sb", "As", "Ga", "Ga", "As", "As", "Ga", "Zr", "Zr", "Zr", "Zr", "Zr", "Zr", "Si", "Si", "Si", "Si", "Si", "Si", "Si", "Si", "Si", "Si", "Si", "Si", "Zr", "Zr", "Zr", "Zr", "Zr", "Zr", "Si", "Si", "Si", "Si", "Si", "Si", "Si", "Si", "Si", "Si", "Si", "Si", "Zr", "Zr", "Zr", "Zr", "Zr", "Zr", "Si", "Si", "Si", "Si", "Si", "Si", "Si", "Si", "Si", "Si", "Si", "Si", "Zr", "Zr", "Zr", "Zr", "Zr", "Zr"], "cartesian_positions_angstrom": [[1.368, 5.945, -18.503], [1.354, 9.879, -18.453], [1.33, 2.029, -18.421], [4.904, 5.936, -18.117], [-3.549, 7.912, -18.091], [-3.532, 4.021, -18.078], [-1.389, 7.931, -17.05], [2.118, 7.909, -17.023], [-1.474, 4.064, -16.9], [-6.297, 6.016, -16.83], [2.192, 4.06, -16.806], [6.964, 5.966, -16.785], [4.904, 7.896, -16.276], [4.988, 3.936, -16.232], [-3.47, 5.986, -16.148], [0.288, 6.003, -15.945], [0.258, 9.764, -15.884], [0.213, 2.211, -15.878], [-5.319, 7.959, -15.528], [3.033, 9.692, -15.392], [3.132, 5.898, -15.266], [-1.601, 7.605, -14.511], [1.782, 7.814, -14.204], [6.299, 5.954, -14.072], [-6.363, 5.947, -14.038], [-2.037, 3.027, -13.936], [-3.865, 4.798, -13.633], [0.003, 4.476, -13.61], [4.002, 4.391, -13.55], [1.916, 2.95, -13.432], [-0.12, 10.229, -13.212], [-2.022, 7.504, -11.75], [2.072, 7.39, -11.589], [6.223, 7.491, -11.519], [-0.023, 5.8, -11.442], [4.144, 5.82, -11.434], [-4.014, 5.873, -11.371], [-0.052, 11.772, -11.31], [-6.222, 7.337, -11.301], [4.214, 4.423, -9.389], [-4.177, 4.43, -9.377], [-0.012, 4.448, -9.365], [-2.063, 8.924, -9.5], [-0.009, 10.32, -9.328], [2.08, 8.964, -9.47], [-2.091, 3.098, -9.34], [2.091, 3.14, -9.292], [4.169, 5.805, -7.298], [-4.157, 5.807, -7.288], [-0.004, 5.825, -7.28], [0.0, 11.708, -7.276], [-2.087, 7.397, -7.35], [2.09, 7.396, -7.347], [6.262, 7.366, -7.308], [-6.256, 7.37, -7.288], [-4.176, 4.429, -5.22], [2.088, 8.96, -5.22], [0.0, 10.334, -5.22], [-2.088, 8.96, -5.22], [0.0, 4.429, -5.22], [-2.088, 3.055, -5.22], [4.176, 4.429, -5.22], [2.088, 3.055, -5.22], [-4.176, 5.803, -3.132], [2.088, 7.381, -3.132], [0.0, 11.708, -3.132], [-2.088, 7.381, -3.132], [0.0, 5.803, -3.132], [6.264, 7.381, -3.132], [4.176, 5.803, -3.132], [-6.264, 7.381, -3.132], [-4.176, 4.429, -1.044], [2.088, 8.96, -1.044], [0.0, 10.334, -1.044], [-2.088, 8.96, -1.044], [0.0, 4.429, -1.044], [-2.088, 3.055, -1.044], [4.176, 4.429, -1.044], [2.088, 3.055, -1.044], [-4.176, 5.803, 1.044], [2.088, 7.381, 1.044], [0.0, 11.708, 1.044], [-2.088, 7.381, 1.044], [0.0, 5.803, 1.044], [6.264, 7.381, 1.044], [4.176, 5.803, 1.044], [-6.264, 7.381, 1.044], [-4.176, 4.429, 3.132], [2.088, 8.96, 3.132], [0.0, 10.334, 3.132], [-2.088, 8.96, 3.132], [0.0, 4.429, 3.132], [-2.088, 3.055, 3.132], [4.176, 4.429, 3.132], [2.088, 3.055, 3.132], [-4.176, 5.803, 5.22], [2.088, 7.381, 5.22], [0.0, 11.708, 5.22], [-2.088, 7.381, 5.22], [0.0, 5.803, 5.22], [6.264, 7.381, 5.22], [4.176, 5.803, 5.22], [-6.264, 7.381, 5.22], [4.197, 4.22, 7.056], [-0.05, 4.351, 7.225], [0.025, 10.359, 7.29], [-4.147, 4.564, 7.346], [-2.158, 3.133, 7.226], [-1.989, 8.918, 7.329], [2.053, 2.96, 7.37], [2.157, 9.053, 7.534], [4.246, 5.928, 8.684], [0.018, 11.862, 9.252], [6.149, 7.508, 9.35], [-0.476, 5.37, 9.424], [-4.098, 5.771, 9.604], [-6.192, 7.494, 9.68], [-2.067, 7.591, 9.71], [2.038, 5.768, 10.072], [2.008, 9.117, 10.116], [4.325, 4.536, 10.727], [-4.003, 3.391, 10.833], [-0.517, 3.673, 11.389], [-0.57, 11.214, 11.579], [-0.419, 7.35, 12.0], [-6.126, 5.36, 12.094], [2.188, 3.325, 12.172], [2.347, 7.478, 12.304], [-2.474, 5.357, 12.413], [5.961, 7.425, 12.417], [-2.41, 9.264, 12.486], [0.393, 5.276, 13.125], [3.93, 5.37, 13.189], [0.372, 1.34, 13.134], [-4.446, 7.315, 13.136], [0.426, 9.384, 13.185], [-4.451, 3.503, 13.343], [-2.385, 7.316, 14.329], [-2.286, 3.444, 14.335], [5.995, 5.396, 14.343], [-7.186, 5.438, 14.712], [1.161, 3.4, 14.74], [1.166, 7.38, 14.795], [3.907, 3.392, 15.327], [3.916, 7.36, 15.358], [-4.445, 5.424, 15.362], [-0.814, 9.335, 15.635], [-0.802, 5.39, 15.635], [-0.813, 1.446, 15.63], [1.982, 9.319, 16.307], [1.984, 5.364, 16.282], [-6.373, 7.35, 16.296], [-2.953, 3.429, 16.637], [5.386, 5.382, 16.647], [-2.94, 7.359, 16.657], [-0.716, 3.422, 17.568], [-0.717, 11.302, 17.564], [-0.691, 7.359, 17.557], [2.761, 3.43, 17.913], [-5.598, 5.411, 17.928], [2.75, 7.375, 17.921], [-2.831, 9.326, 18.585], [-2.834, 5.386, 18.588], [5.504, 7.364, 18.589], [0.815, 9.342, 18.846], [0.825, 5.382, 18.841], [0.813, 1.457, 18.847], [3.573, 9.325, 19.535], [3.582, 5.383, 19.519], [-4.768, 7.352, 19.518], [-1.316, 3.416, 19.873], [7.031, 5.408, 19.866], [-1.3, 7.345, 19.854], [0.93, 3.423, 20.788], [0.922, 11.309, 20.791], [0.961, 7.361, 20.765], [4.353, 3.425, 21.137], [-4.006, 5.403, 21.137], [4.338, 7.402, 21.159], [-1.187, 9.317, 21.745], [-1.22, 5.39, 21.79], [-1.249, 1.453, 21.824], [2.421, 9.346, 22.121], [2.438, 5.402, 22.091], [-5.935, 7.356, 22.089]]}, "structure_relaxed_in_r2scan": {"lattice_angstrom": [[8.351, 5.905, 0.0], [-8.351, 5.905, 0.0], [-4.515, 1.406, 41.157]], "species": ["Si", "Si", "Si", "Si", "Si", "Si", "Si", "Si", "Si", "Si", "Si", "Si", "Zr", "Zr", "Zr", "Zr", "Zr", "Zr", "Si", "Si", "Si", "Ga", "Ga", "Zr", "Zr", "Ga", "As", "As", "As", "Ga", "As", "Sb", "Sb", "Sb", "Ga", "Ga", "Ga", "Ga", "Sb", "As", "As", "As", "Ga", "As", "Ga", "Ga", "Ga", "Ga", "Ga", "Ga", "Ga", "Sb", "Sb", "Sb", "Sb", "As", "Ga", "As", "Ga", "As", "Ga", "As", "Ga", "Ga", "Sb", "Ga", "Sb", "Ga", "Sb", "Ga", "Sb", "As", "Ga", "As", "Ga", "As", "Ga", "As", "Ga", "Ga", "Sb", "Ga", "Sb", "Ga", "Sb", "Ga", "Sb", "As", "Ga", "As", "Ga", "As", "Ga", "As", "Ga", "Ga", "Sb", "Ga", "Sb", "Ga", "Sb", "Ga", "Sb", "As", "As", "As", "As", "Ga", "Ga", "Ga", "Ga", "Ga", "Ga", "Sb", "Ga", "Ga", "Sb", "Sb", "Sb", "As", "Ga", "Ga", "As", "As", "Ga", "Zr", "Zr", "Zr", "Zr", "Zr", "Zr", "Si", "Si", "Si", "Si", "Si", "Si", "Si", "Si", "Si", "Si", "Si", "Si", "Zr", "Zr", "Zr", "Zr", "Zr", "Zr", "Si", "Si", "Si", "Si", "Si", "Si", "Si", "Si", "Si", "Si", "Si", "Si", "Zr", "Zr", "Zr", "Zr", "Zr", "Zr", "Si", "Si", "Si", "Si", "Si", "Si", "Si", "Si", "Si", "Si", "Si", "Si", "Zr", "Zr", "Zr", "Zr", "Zr", "Zr"], "cartesian_positions_angstrom": [[1.365, 5.953, -18.482], [1.35, 9.881, -18.424], [1.329, 2.021, -18.417], [4.859, 5.943, -18.084], [-3.549, 7.917, -18.069], [-3.54, 4.013, -18.069], [-1.375, 7.917, -17.08], [2.132, 7.906, -16.995], [-1.467, 4.058, -16.917], [-6.292, 5.99, -16.813], [2.184, 4.074, -16.759], [6.924, 5.934, -16.793], [4.914, 7.926, -16.244], [4.983, 3.952, -16.218], [-3.486, 5.978, -16.159], [0.27, 6.008, -15.939], [0.234, 9.734, -15.858], [0.197, 2.133, -15.879], [-5.3, 7.978, -15.51], [2.988, 9.712, -15.417], [3.135, 5.97, -15.254], [-1.723, 7.669, -14.577], [1.678, 7.811, -14.182], [6.413, 5.937, -14.08], [-6.359, 5.978, -14.006], [-1.951, 2.958, -13.874], [-3.852, 4.699, -13.656], [0.006, 4.477, -13.613], [4.007, 4.456, -13.53], [1.925, 2.957, -13.437], [-0.021, 10.214, -13.148], [-2.032, 7.503, -11.809], [2.06, 7.401, -11.585], [6.242, 7.481, -11.481], [-0.037, 5.801, -11.445], [4.149, 5.849, -11.431], [-4.021, 5.841, -11.408], [-0.034, 11.78, -11.298], [-6.205, 7.354, -11.298], [4.213, 4.432, -9.392], [-4.183, 4.436, -9.373], [-0.021, 4.454, -9.362], [-2.071, 8.917, -9.536], [-0.012, 10.322, -9.323], [2.075, 8.97, -9.47], [-2.1, 3.102, -9.33], [2.091, 3.156, -9.292], [4.173, 5.799, -7.301], [-4.16, 5.809, -7.292], [-0.005, 5.828, -7.281], [0.0, 11.705, -7.277], [-2.091, 7.404, -7.365], [2.094, 7.397, -7.349], [6.263, 7.369, -7.302], [-6.259, 7.375, -7.293], [-4.176, 4.429, -5.22], [2.088, 8.96, -5.22], [0.0, 10.334, -5.22], [-2.088, 8.96, -5.22], [0.0, 4.429, -5.22], [-2.088, 3.055, -5.22], [4.176, 4.429, -5.22], [2.088, 3.055, -5.22], [-4.176, 5.803, -3.132], [2.088, 7.381, -3.132], [0.0, 11.708, -3.132], [-2.088, 7.381, -3.132], [0.0, 5.803, -3.132], [6.264, 7.381, -3.132], [4.176, 5.803, -3.132], [-6.264, 7.381, -3.132], [-4.176, 4.429, -1.044], [2.088, 8.96, -1.044], [0.0, 10.334, -1.044], [-2.088, 8.96, -1.044], [0.0, 4.429, -1.044], [-2.088, 3.055, -1.044], [4.176, 4.429, -1.044], [2.088, 3.055, -1.044], [-4.176, 5.803, 1.044], [2.088, 7.381, 1.044], [0.0, 11.708, 1.044], [-2.088, 7.381, 1.044], [0.0, 5.803, 1.044], [6.264, 7.381, 1.044], [4.176, 5.803, 1.044], [-6.264, 7.381, 1.044], [-4.176, 4.429, 3.132], [2.088, 8.96, 3.132], [0.0, 10.334, 3.132], [-2.088, 8.96, 3.132], [0.0, 4.429, 3.132], [-2.088, 3.055, 3.132], [4.176, 4.429, 3.132], [2.088, 3.055, 3.132], [-4.176, 5.803, 5.22], [2.088, 7.381, 5.22], [0.0, 11.708, 5.22], [-2.088, 7.381, 5.22], [0.0, 5.803, 5.22], [6.264, 7.381, 5.22], [4.176, 5.803, 5.22], [-6.264, 7.381, 5.22], [4.222, 4.216, 7.059], [-0.039, 4.341, 7.21], [0.054, 10.34, 7.277], [-4.145, 4.574, 7.342], [-2.163, 3.121, 7.238], [-1.972, 8.906, 7.343], [2.074, 2.957, 7.374], [2.184, 9.028, 7.532], [4.293, 5.956, 8.683], [0.034, 11.849, 9.237], [6.189, 7.512, 9.385], [-0.446, 5.329, 9.433], [-4.103, 5.74, 9.648], [-6.174, 7.506, 9.686], [-2.06, 7.564, 9.714], [2.097, 5.781, 10.053], [2.023, 9.137, 10.108], [4.3, 4.37, 10.646], [-4.0, 3.406, 10.875], [-0.537, 3.641, 11.382], [-0.58, 11.222, 11.568], [-0.469, 7.368, 11.969], [-6.155, 5.4, 12.1], [2.168, 3.376, 12.183], [2.306, 7.488, 12.275], [-2.48, 5.359, 12.44], [5.957, 7.43, 12.427], [-2.413, 9.309, 12.478], [0.348, 5.311, 13.107], [3.935, 5.387, 13.167], [0.375, 1.362, 13.139], [-4.425, 7.344, 13.113], [0.396, 9.396, 13.142], [-4.496, 3.513, 13.356], [-2.388, 7.335, 14.326], [-2.328, 3.442, 14.352], [5.978, 5.428, 14.345], [-7.212, 5.442, 14.725], [1.123, 3.417, 14.73], [1.142, 7.4, 14.784], [3.884, 3.418, 15.309], [3.905, 7.384, 15.358], [-4.458, 5.433, 15.355], [-0.822, 9.357, 15.631], [-0.82, 5.397, 15.639], [-0.816, 1.471, 15.641], [1.97, 9.345, 16.292], [1.968, 5.371, 16.259], [-6.388, 7.363, 16.276], [-2.976, 3.443, 16.655], [5.374, 5.397, 16.65], [-2.954, 7.369, 16.653], [-0.734, 3.443, 17.566], [-0.728, 11.312, 17.554], [-0.707, 7.373, 17.55], [2.74, 3.444, 17.901], [-5.616, 5.418, 17.917], [2.741, 7.383, 17.916], [-2.855, 9.335, 18.57], [-2.851, 5.404, 18.591], [5.496, 7.379, 18.586], [0.818, 9.346, 18.848], [0.819, 5.404, 18.833], [0.814, 1.472, 18.838], [3.577, 9.331, 19.536], [3.577, 5.395, 19.513], [-4.772, 7.371, 19.514], [-1.314, 3.427, 19.87], [7.036, 5.412, 19.856], [-1.295, 7.356, 19.857], [0.931, 3.44, 20.768], [0.918, 11.319, 20.777], [0.961, 7.364, 20.779], [4.347, 3.432, 21.128], [-4.006, 5.407, 21.152], [4.337, 7.399, 21.16], [-1.197, 9.343, 21.731], [-1.222, 5.392, 21.794], [-1.24, 1.466, 21.819], [2.421, 9.352, 22.117], [2.441, 5.403, 22.085], [-5.927, 7.37, 22.073]]}}], "notes_on_the_results": {"notes": ["at electron barriers under 0.19 eV the Fermi level is inside r²SCAN's own conduction band, whose electrons may hold the barrier up", "the search could add or remove atoms at the chemical potentials given, as if from a reservoir, and the interface energy includes what that gained; had the two crystals been their only source, with pure elements left over or the alloy's proportions shifted, the same cells would give 1.22 J/m², or less if those elements reacted in turn"]}, "run_times": ["structure search with the learned potential PET-MAD (185 atoms): 1,043 s on 16 vCPUs (AMD EPYC).", "r²SCAN relaxation in our DFT code (185 atoms): 272 s on 16 vCPUs (AMD EPYC).", "r²SCAN single point in our DFT code (185 atoms): 857 s on 60 vCPUs (AMD EPYC)."]}